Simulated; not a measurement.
{"material": "amorphous SiO₂/largely crystalline HfO₂ with an oxide layer of 75% Pm and 25% Eu", "family": "dipole layers between amorphous silica and largely crystalline hafnia", "design": {"dopant": "Eu", "codopant": "Pm", "share": 75}, "added_cations_1e14_per_cm2": {"Eu": 1.81, "Pm": 5.44}, "method": "Learned potentials made this structure. NEP89 quenched the two films, and PET-MAD relaxed them, and then, with every mass set to 25 u, melted the middle of the stack at 5000 K, held it at 3200 K for 4.5 ps, cooled it to 1400 K in 9 ps and then to 100 K, and relaxed it. r²SCAN in VASP at 420 eV (PAW, Γ point, dipole correction) then relaxed it for up to 12 steps, towards 0.12 eV/Å. Atoms tagged 0 stayed where the potentials put them, and those tagged 2 moved as one body. A threshold shift is the vacuum step of a blank, which is the same stack with a layer of HfO₂, less this stack's. The learned potential is poor for open 4f shells, so it melted Y in place of Eu, and only the DFT relaxation tells the two apart. There Eu is trivalent, with its 4f electrons held in the core, so their levels are left out of the gap. The learned potential is poor for open 4f shells, so it melted La in place of Pm, and only the DFT relaxation tells the two apart. There Pm is trivalent, with its 4f electrons held in the core, so their levels are left out of the gap. Our DFT code has no PAW file of Eu, Gd or Yb with 4f in the core, so VASP calculated these cells. The undoped ones are our DFT code's.", "check_against_measurements": "This method missed its check: for six elements, differences between mean shifts were 0.32 V off, where 0.25 was allowed and predicting no change gives 0.44. That supports a large change's direction, and not its size. The other quantities are unchecked. No measured shift was compared for Eu. No measured shift was compared for Pm.", "limits": "There is no silicon channel, gate metal or fixed charge, and the layer was put at the interface by hand. The potentials have no explicit long-range electrostatics. PET-MAD's energies favour large dipoles more than r²SCAN's do, so it probably exaggerates differences between layers. The slab's free faces can set its gap. The melt's height is fixed by an assumed volume for each oxide, which the added thickness mostly repeats.", "note": "This is one small glass. Its step scatters from glass to glass by 0.6 to 1.2 V, depending on the layer, so only the mean of many is a prediction. A state's shares are of its weight inside VASP's PAW spheres, and another division would give other shares.", "caution": "Some of these results are doubtful; see the notes after them.", "zero_of_the_shifts": "The blank only adds HfO₂ to HfO₂, which should shift nothing, yet its vacuum step lies 0.26 ± 0.05 V from that of the stack with no layer, for an unknown cause. So the zero of these shifts is unsure by about that much, and those from the blank were mostly more negative than the measured ones.", "threshold_shift_of_all_cells_V": {"mean": -0.5, "standard_error": 0.063, "cells": 128, "mean_from_the_stack_with_no_layer": -0.236}, "r2SCAN": {"vacuum_step_hafnia_less_silica_eV": -0.572, "slab_gap_eV": 4.023, "highest_filled_state_shares": {"O": 0.93, "Si": 0.0, "Hf": 0.04, "Pm": 0.02, "Eu": 0.01}, "lowest_empty_state_shares": {"O": 0.15, "Si": 0.0, "Hf": 0.85, "Pm": 0.0, "Eu": 0.0}, "threshold_shift_V": -1.088, "largest_force_left_eV_per_angstrom": 0.065, "dopants": {"Eu": {"effective_coordination_number": 4.96, "oxygen_bond_angstrom": 2.285, "share_of_its_oxygens_on_Si": 0.18, "share_of_its_oxygens_on_Hf": 0.64}, "Pm": {"effective_coordination_number": 5.09, "oxygen_bond_angstrom": 2.36, "share_of_its_oxygens_on_Si": 0.29, "share_of_its_oxygens_on_Hf": 0.67}}, "Si_O_Si_bridges": 45, "oxygens_on_one_Si": 6, "O_O_bonds": 0}, "structure_from_the_learned_potentials": {"cell_angstrom": [10.5, 10.5, 29.0], "elements": "O O O O O O Si O O O O Si O Si O O O O O O Si Si O O O Si O O Si Si O O Si O O O Si Si O O O Si O Si O Si O O O O O Si Si Si O O Si Si O Si O Si O Si O O O Si O O O Si O Hf Hf O O Hf O Hf Hf O O Hf O O Hf O O O O O Hf Hf Hf O O O O O O Hf O Hf O O O Hf O Hf O Hf Hf Hf O O Hf O O O O O O Hf O O O O O O O O Hf O O O Hf Hf O O Hf Hf O O O O Pm O Pm O O O Pm O O Pm O Pm O Eu O O Pm Eu", "tags": "01110010100100101010101110010100001011001011010001100111001001001101110112221122112222222111111122212222122211122111112121111222112112212122211111111111111111111111", "positions_angstrom": [[5.513, 0.102, 5.317], [9.543, 0.542, 9.393], [7.514, 9.378, 13.341], [6.434, 7.032, 9.955], [1.048, 9.253, 6.08], [4.401, 6.578, 8.205], [4.344, 3.542, 9.442], [0.268, 1.223, 5.276], [8.515, 0.606, 11.613], [9.171, 1.807, 7.262], [7.974, 6.078, 5.148], [7.564, 0.478, 12.893], [6.774, 4.021, 6.126], [9.333, 6.546, 7.889], [0.938, 0.34, 12.763], [2.059, 8.61, 8.394], [9.304, 9.815, 16.474], [5.366, 3.629, 8.208], [9.125, 6.54, 9.503], [2.837, 3.448, 8.767], [5.168, 7.654, 9.128], [8.251, 4.642, 5.926], [5.838, 1.778, 15.281], [8.049, 7.095, 11.916], [6.088, 0.939, 12.406], [6.03, 10.327, 8.331], [4.247, 4.987, 6.163], [6.711, 0.306, 9.715], [10.263, 1.562, 8.414], [2.445, 8.19, 9.936], [8.074, 7.434, 7.335], [4.642, 2.486, 5.908], [9.298, 1.867, 5.642], [9.106, 3.44, 5.204], [1.622, 8.927, 11.124], [2.879, 0.58, 5.816], [8.261, 0.004, 10.157], [2.856, 5.481, 11.085], [4.71, 0.629, 7.79], [7.489, 8.835, 5.221], [0.622, 6.012, 14.24], [4.408, 0.924, 6.2], [2.198, 6.612, 10.123], [1.932, 1.577, 12.395], [7.22, 0.104, 7.277], [4.902, 1.984, 12.049], [5.75, 8.758, 8.094], [9.016, 5.047, 7.315], [2.831, 7.26, 6.26], [1.818, 1.823, 10.784], [3.535, 1.271, 12.644], [1.318, 0.357, 6.196], [1.547, 7.996, 6.987], [1.634, 3.149, 9.868], [4.246, 4.87, 10.397], [1.657, 4.352, 10.97], [7.268, 7.373, 5.901], [4.265, 6.544, 6.583], [8.366, 8.909, 10.085], [5.257, 3.793, 6.595], [1.049, 0.831, 7.733], [8.51, 8.044, 13.23], [5.643, 7.14, 5.941], [7.098, 10.354, 5.665], [4.741, 2.316, 10.447], [4.081, 8.378, 10.106], [0.276, 7.023, 7.269], [1.012, 9.206, 12.631], [5.196, 6.744, 14.517], [0.231, 2.954, 9.1], [8.124, 0.929, 5.004], [7.996, 7.382, 10.317], [8.951, 2.083, 19.656], [0.432, 1.864, 23.566], [0.433, 7.119, 23.564], [5.685, 3.017, 23.987], [0.542, 9.967, 18.323], [7.527, 3.042, 15.102], [9.186, 8.269, 23.988], [9.183, 9.704, 22.46], [0.382, 0.91, 19.713], [9.228, 10.026, 20.24], [2.177, 8.266, 23.99], [7.432, 7.12, 23.569], [7.432, 0.615, 21.979], [3.932, 0.615, 21.977], [2.183, 4.453, 22.467], [5.683, 8.268, 23.996], [9.183, 5.826, 23.937], [5.762, 4.605, 20.398], [5.067, 3.362, 12.852], [2.551, 6.783, 19.391], [5.791, 8.555, 18.741], [2.064, 8.56, 18.675], [7.328, 0.872, 19.908], [7.602, 7.716, 19.455], [7.436, 3.341, 22.172], [3.932, 5.866, 21.982], [0.436, 5.858, 21.984], [5.696, 9.825, 20.403], [0.434, 3.332, 22.175], [3.932, 7.117, 23.568], [5.68, 0.577, 23.934], [2.181, 9.702, 22.459], [2.302, 1.798, 19.407], [0.432, 8.582, 22.166], [2.185, 5.824, 23.938], [5.684, 4.457, 22.463], [3.906, 9.558, 18.521], [3.914, 0.664, 19.862], [7.716, 4.862, 18.022], [5.682, 9.705, 22.465], [9.186, 4.455, 22.466], [7.333, 5.75, 19.763], [5.368, 6.585, 18.818], [9.204, 4.966, 20.301], [1.997, 3.222, 17.629], [9.992, 8.608, 12.844], [2.18, 3.014, 23.995], [0.249, 2.02, 17.865], [3.933, 3.34, 22.178], [0.396, 4.63, 18.187], [2.131, 4.516, 20.394], [3.971, 5.27, 19.67], [0.13, 7.498, 18.99], [9.181, 0.574, 23.932], [3.933, 8.588, 22.179], [0.432, 0.608, 21.981], [9.41, 3.97, 15.836], [7.927, 2.095, 16.923], [7.431, 5.867, 21.984], [5.578, 1.717, 19.523], [9.119, 8.843, 18.35], [9.183, 3.016, 23.992], [5.681, 5.826, 23.937], [3.746, 4.015, 18.226], [7.433, 1.871, 23.562], [0.589, 5.744, 19.889], [7.432, 8.588, 22.178], [2.181, 0.572, 23.931], [3.932, 1.867, 23.563], [9.092, 3.309, 17.926], [2.095, 9.891, 20.36], [1.806, 8.206, 16.699], [7.322, 10.068, 18.362], [8.164, 7.068, 14.44], [3.97, 3.034, 15.036], [8.203, 1.24, 14.144], [7.061, 10.42, 16.007], [6.19, 4.491, 15.288], [1.899, 8.81, 13.897], [2.519, 1.717, 16.368], [6.165, 5.463, 12.986], [2.242, 4.495, 16.028], [1.529, 2.752, 13.404], [0.03, 6.279, 16.396], [8.676, 7.328, 17.096], [0.889, 0.003, 15.972], [5.942, 8.448, 16.774], [6.783, 6.489, 16.21], [8.171, 3.992, 13.382], [3.307, 5.934, 12.533], [2.913, 6.86, 14.676], [10.342, 4.138, 13.782]]}, "structure_after_r2SCAN": {"cell_angstrom": [10.5, 10.5, 29.0], "elements": "O O O O O O Si O O O O Si O Si O O O O O O Si Si O O O Si O O Si Si O O Si O O O Si Si O O O Si O Si O Si O O O O O Si Si Si O O Si Si O Si O Si O Si O O O Si O O O Si O Hf Hf O O Hf O Hf Hf O O Hf O O Hf O O O O O Hf Hf Hf O O O O O O Hf O Hf O O O Hf O Hf O Hf Hf Hf O O Hf O O O O O O Hf O O O O O O O O Hf O O O Hf Hf O O Hf Hf O O O O Pm O Pm O O O Pm O O Pm O Pm O Eu O O Pm Eu", "tags": "01110010100100101010101110010100001011001011010001100111001001001101110112221122112222222111111122212222122211122111112121111222112112212122211111111111111111111111", "positions_angstrom": [[5.513, 0.102, 5.317], [9.531, 0.534, 9.373], [7.535, 9.37, 13.362], [6.427, 7.009, 9.923], [1.048, 9.253, 6.08], [4.401, 6.578, 8.205], [4.345, 3.545, 9.448], [0.268, 1.223, 5.276], [8.523, 0.574, 11.609], [9.171, 1.807, 7.262], [7.974, 6.078, 5.148], [7.573, 0.469, 12.894], [6.774, 4.021, 6.126], [9.333, 6.546, 7.889], [0.964, 0.305, 12.802], [2.059, 8.61, 8.394], [9.492, 9.768, 16.34], [5.366, 3.629, 8.208], [9.115, 6.522, 9.5], [2.837, 3.448, 8.767], [5.162, 7.655, 9.13], [8.251, 4.642, 5.926], [5.948, 1.697, 15.301], [8.007, 7.074, 11.895], [6.11, 0.956, 12.396], [6.03, 10.327, 8.331], [4.247, 4.987, 6.163], [6.711, 0.312, 9.708], [10.263, 1.562, 8.414], [2.44, 8.19, 9.939], [8.074, 7.434, 7.335], [4.642, 2.486, 5.908], [9.298, 1.867, 5.642], [9.106, 3.44, 5.204], [1.606, 8.92, 11.12], [2.879, 0.58, 5.816], [8.259, -0.011, 10.15], [2.857, 5.487, 11.077], [4.71, 0.629, 7.79], [7.489, 8.835, 5.221], [0.7, 5.998, 14.28], [4.408, 0.924, 6.2], [2.196, 6.61, 10.101], [1.944, 1.553, 12.408], [7.22, 0.104, 7.277], [4.902, 1.982, 12.054], [5.75, 8.758, 8.094], [9.016, 5.047, 7.315], [2.831, 7.26, 6.26], [1.805, 1.808, 10.791], [3.548, 1.227, 12.62], [1.318, 0.357, 6.196], [1.547, 7.996, 6.987], [1.638, 3.138, 9.878], [4.243, 4.878, 10.389], [1.656, 4.354, 10.964], [7.268, 7.373, 5.901], [4.265, 6.544, 6.583], [8.349, 8.892, 10.066], [5.257, 3.793, 6.595], [1.049, 0.831, 7.733], [8.494, 8.009, 13.21], [5.643, 7.14, 5.941], [7.098, 10.354, 5.665], [4.757, 2.324, 10.45], [4.075, 8.382, 10.106], [0.276, 7.023, 7.269], [1.008, 9.171, 12.638], [5.17, 6.609, 14.574], [0.231, 2.95, 9.104], [8.124, 0.929, 5.004], [7.976, 7.366, 10.304], [9.11, 1.975, 19.581], [0.609, 1.743, 23.424], [0.61, 6.998, 23.422], [5.862, 2.896, 23.846], [0.749, 9.855, 18.182], [7.574, 2.984, 15.12], [9.364, 8.147, 23.847], [9.361, 9.583, 22.318], [0.549, 0.79, 19.59], [9.423, 9.91, 20.103], [2.355, 8.145, 23.848], [7.609, 6.999, 23.427], [7.609, 0.494, 21.838], [4.109, 0.493, 21.836], [2.36, 4.332, 22.326], [5.86, 8.147, 23.855], [9.36, 5.705, 23.796], [5.93, 4.532, 20.266], [5.027, 3.362, 12.871], [2.713, 6.652, 19.264], [5.969, 8.485, 18.605], [2.232, 8.434, 18.574], [7.504, 0.764, 19.791], [7.774, 7.604, 19.276], [7.613, 3.22, 22.031], [4.11, 5.745, 21.84], [0.613, 5.736, 21.843], [5.872, 9.702, 20.276], [0.611, 3.21, 22.033], [4.109, 6.996, 23.427], [5.857, 0.456, 23.792], [2.359, 9.581, 22.317], [2.473, 1.652, 19.295], [0.61, 8.46, 22.024], [2.362, 5.703, 23.797], [5.861, 4.336, 22.321], [4.066, 9.43, 18.406], [4.086, 0.534, 19.736], [7.875, 4.76, 17.943], [5.859, 9.584, 22.323], [9.364, 4.334, 22.324], [7.512, 5.66, 19.659], [5.529, 6.507, 18.641], [9.378, 4.849, 20.172], [2.155, 3.098, 17.531], [9.987, 8.56, 12.818], [2.358, 2.892, 23.854], [0.406, 1.941, 17.816], [4.11, 3.219, 22.036], [0.567, 4.514, 18.098], [2.313, 4.407, 20.266], [4.147, 5.16, 19.525], [0.313, 7.383, 18.868], [9.359, 0.453, 23.791], [4.111, 8.467, 22.038], [0.609, 0.486, 21.839], [9.495, 3.944, 15.794], [8.068, 2.009, 16.904], [7.609, 5.746, 21.843], [5.744, 1.578, 19.415], [9.309, 8.745, 18.187], [9.36, 2.895, 23.851], [5.858, 5.705, 23.795], [3.919, 3.861, 18.133], [7.61, 1.75, 23.42], [0.778, 5.639, 19.778], [7.609, 8.467, 22.036], [2.358, 0.451, 23.789], [4.109, 1.746, 23.422], [9.256, 3.214, 17.881], [2.274, 9.742, 20.236], [1.943, 8.049, 16.591], [7.532, 9.974, 18.254], [8.114, 6.976, 14.356], [4.117, 2.985, 15.049], [8.248, 1.237, 14.123], [7.288, 10.416, 15.986], [6.184, 4.376, 15.273], [1.912, 8.756, 13.893], [2.63, 1.631, 16.239], [6.221, 5.381, 13.093], [2.437, 4.445, 15.983], [1.554, 2.751, 13.38], [0.209, 6.106, 16.428], [8.915, 7.238, 16.952], [1.125, -0.231, 15.885], [6.161, 8.491, 16.659], [6.86, 6.406, 16.226], [8.09, 3.982, 13.382], [3.28, 5.965, 12.519], [2.931, 6.784, 14.615], [10.341, 4.163, 13.671]]}, "notes_on_the_results": {"known_limit": "Where our DFT code holds a lanthanide's 4f shell in the core, it uses pslibrary's PAW files with an added f projector. That projector was set by agreement with VASP, so a repeat in VASP isn't wholly independent. "}, "run_times": ["melt and quench of 2 cells with the learned potential PET-MAD, 64 runs (164 atoms): 1,916 to 7,999 s each on 4 vCPUs (AMD EPYC, Intel Xeon).", "r²SCAN relaxation in VASP, 128 runs (164 atoms): 861 to 7,116 s each on 16 vCPUs (AMD EPYC, Intel Xeon).", "HSE06 single point in VASP, 4 runs (164 atoms): 1,146 to 2,007 s each on 16 vCPUs (AMD EPYC)."]}